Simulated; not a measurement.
{"formula": "ZnMn3O6", "space_group": "P2_1/c", "property": "magnetic ground state among collinear orders", "method": {"name": "r²SCAN+U (U = 1.7 eV on Mn)", "program": "dft", "known_error": "On oxides and halides with a U in our tests, it told rightly whether a magnet has a net moment or is an antiferromagnet in 158 of 184, missed measured ordered moments by 0.3 μB on average, and gave an order to 10 of 11 that really have none. Its competing phases and elements may have used any of our builds. Put on one zero, their energies agreed within 0.13 meV per atom in nine of ten, but about one magnetic run in fifty ended in another state."}, "notes": ["The moments are spins alone, and a site's is that within a sphere whose radius is about 0.4 of its atom's shortest bond.", "A label such as Mn1 counts that element's sites, in the structure's order.", "In our tests on oxides, the gap in r²SCAN with a U missed measured ones by 0.5 eV on average, and was about as often too wide as too narrow."], "caution": "Some of these results are doubtful; see the notes after them.", "values": {"magnetic_order": "antiferromagnetic", "kind_of_order_is_decided_in_this_method": true, "net_moment_μB_per_formula_unit": 0.0, "site_moments_μB": {"Mn1": [2.62, -2.62], "Mn2": [3.35, -3.35], "O1": [0.04, -0.04], "O2": [0.07, -0.07], "O3": [0.06, -0.06]}, "list_of_orders": [{"order": "the ground state's order (spins opposed in all of the Mn1–Mn2 pairs at 2.87 Å, none at 3.06 Å, none at 3.33 Å and none of the Mn2–Mn2 pairs at 3.65 Å)", "energy_meV_per_magnetic_atom": -15.8}, {"order": "spins opposed in all of the Mn1–Mn2 pairs at 2.87 Å, none at 3.06 Å, half at 3.33 Å and half of the Mn2–Mn2 pairs at 3.65 Å", "energy_meV_per_magnetic_atom": -10.3}, {"order": "spins opposed in all of the Mn1–Mn2 pairs at 2.87 Å, all at 3.06 Å, none at 3.33 Å and all of the Mn2–Mn2 pairs at 3.65 Å", "energy_meV_per_magnetic_atom": -3.0}, {"order": "parallel spins", "energy_meV_per_magnetic_atom": 0}]}, "structure": {"cell": {"a": 4.879, "b": 5.068, "c": 9.366, "beta": 119.34}, "sites": [["Zn", "2a", 0, 0, 0], ["Mn", "2d", 0.5, 0, 0.5], ["Mn", "4e", 0.2154, 0.047, 0.7044], ["O", "4e", 0.1429, 0.1399, 0.3023], ["O", "4e", 0.2256, 0.6868, 0.0449], ["O", "4e", 0.4339, 0.2703, 0.6237]], "relaxed_in": "r²SCAN+U (U = 1.7 eV on Mn)", "starting_structure": "a calculated one from the Alexandria database"}, "ground_state": {"method": "r²SCAN+U", "program": "dft", "energy_above_hull_meV_per_atom": 90}, "notes_on_the_results": {"notes": ["By their coarse meshes of k-points, the list's energies can be several meV off.", "The crystal's relaxation moved far from the starting structure.", "Spins are opposed in all of the Mn1–Mn2 pairs at 2.87 Å and in none at 3.06 Å. The spins form (1 0 −2) layers 1.3 to 1.6 Å apart, three up and three down.", "This is the lowest state found from 27 collinear starts. The list's distances and energies, per Mn, are from rougher runs with fewer k-points, on one structure close to the final one. With the two compared states relaxed and with the full k-points, this state lies 10.6 meV per Mn below parallel spins. The list leaves out further states, from +6.7 up.", "The electrons with a U may settle in several states, and this is the lowest that a search found in this cell."]}}